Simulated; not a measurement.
{"property": "XPS core-level shifts at a defect", "host": "α-Al₂O₃", "formula": "Al2O3", "space_group": "R-3c", "defect": "Ge on a site of Al next to Hf on a site of Al", "symbol": "Ge_Al–Hf_Al(0)", "charge": 0, "series": ["Core-level shifts of Ge in α-Al₂O₃", "Core-level shifts of Hf in α-Al₂O₃", "Core-level shifts of the host's atoms around a guest on a site of Al next to Hf on a site of Al in α-Al₂O₃"], "method": "Every value is calculated by DFT, and not measured, in the plane-wave PAW program VASP 6.6.1. The cell has 190 sites, on a lattice from r²SCAN in our DFT code, with one mean-value k-point, a cutoff of 410 eV, a finer grid for the density than usual and the PAW files Al_GW, Ge_d_GW, Hf_sv_GW and O. The start is the lowest state of this charge in an earlier search of many sites, shapes and spins, in r²SCAN and HSE06. Its relaxation is in the meta-GGA r²SCAN, as a closed shell. That state's bonds, charges and core levels are used to choose at most three atoms, within 5.5 Å of the defect. On that structure, r²SCAN, the screened hybrid HSE06 and the GGA PBEsol give each one's binding energy as the difference of two total energies (ΔSCF), without and with a whole core hole. Its electron leaves the cell, the valence electrons relax, and the atoms and the other core electrons are held. The hole has no spin, and there is no spin–orbit coupling. Such an energy holds a constant of the PAW file, so only its shift is given, from a reference in the same supercell. Our own code aligns each cell with the perfect one by its far atoms' core levels, and takes out the potential of a charged defect's images, as Kumagai and Oba's point charges (Phys. Rev. B 89, 195205) in the crystal's calculated static permittivity. Bader charges are from critic2, with the smooth valence density summed in the whole density's basins, so they can differ from all-electron ones. The warm-ups start from neutral atoms' density, which in a charged cell draws a harmless warning from VASP's mixer (BRMIX).", "definitions": "A positive shift is to a higher binding energy. It's that between two peaks of one sample, with one Fermi level, in the limit of few defects. A defect that moves the Fermi level also moves all the peaks together, which isn't counted. A charged defect's own potential is counted, with no screening by free carriers or by a nearby defect of the other sign. The initial-state part is from the Kohn–Sham core level in the ground state, and the screening part is the rest, which is negative where the electrons screen the hole better than at the reference. The final state is the one that an SCF with a closed shell reached, and there are no satellites, widths or intensities. Few atoms lie beside a dilute defect, so a shift doesn't show that its peak could be seen. A small v is a vacancy.", "lab_check": "This method missed its lab check, whose mark was a mean miss of 25%. On 36 shifts of a host's atom with one or two known bonds changed, r²SCAN's mean miss was 0.63 eV, or 56% of the measured shifts' mean size (59% in HSE06 and 52% in PBEsol). Of the 34 that were measured at 0.3 eV or more, it gave 33 the right sign and 1 almost no shift, but it gave the smaller shift of Si–H in silicon the wrong sign. All are lines of O, C, Si, Ge or As, so no metal's line was checked, and none was measured at a lone defect in a bulk crystal. They are of the same bond at a surface, at an interface or in a film, where its strain, screening and charge differ. Our shift was too large in 13 of the 14 where our defect was charged (mostly O–H), and too small in 15 of the 22 where it was neutral. On 6 shifts between two forms of a guest, mostly in heavily doped or implanted samples, r²SCAN's mean miss was 2.55 eV (89%), with every sign right. Most of that miss is from two shifts in SiO₂ between forms of opposite charge, which it made about 2.5 times too large.", "known_error": "In our tests in r²SCAN, a cell about twice as large moved 35 shifts at 16 charged defects by a mean 0.02 eV (1.5% of their mean size) and at most 0.08, and 12 shifts at 6 neutral ones by a mean 0.04 eV (6%) and at most 0.15, at a deep defect in silicon. A cutoff of 600 eV with harder PAW files for the light elements moved 20 shifts by a mean 0.01 eV (0.7%). Like atoms' core levels in the perfect cells differ by up to 0.04 eV, and mostly by under 0.01, so a shift of under 0.1 eV means little. Searching 61 defects again, with three times the random moves, found a lower state at 7 of their 183 stable charges (4%).", "notes": ["In our tests on a few gas molecules, this PAW file for Hf, with its frozen core, made Hf 4f shifts from the HfO₂ molecule's line about 0.3 eV (19%) larger than all-electron ΔSCF's in PySCF."], "lines": [{"line": "Ge 2p", "atom": "Ge1", "which": "the defect's own Ge", "neighbours_in_r²SCAN": "3 O at 1.87 Å", "Bader_charge_in_r²SCAN_e": 1.45, "against": "the line of Ge_Al(+1) in the same crystal", "shift_eV": {"r²SCAN": -2.28, "HSE06": -2.28, "PBEsol": -2.13}, "agreement_between_methods": "The three methods agree on the sign. They span 0.15 eV, or 7% of their mean size.", "parts_in_r²SCAN_eV": {"initial_state": -1.95, "screening": -0.33}, "alignment_and_images_included_in_r²SCAN_eV": -0.25, "reference_sites_in_r²SCAN": [{"neighbours": "6 O at 1.85 to 1.96 Å", "Bader_charge_e": 2.52}]}, {"line": "Hf 4f", "atom": "Hf2", "which": "the defect's own Hf", "neighbours_in_r²SCAN": "6 O at 2.04 to 2.12 Å and 1 Ge at 2.56 Å", "Bader_charge_in_r²SCAN_e": 2.5, "against": "the line of Hf_Al(+1) in the same crystal", "shift_eV": {"r²SCAN": -1.72, "HSE06": -1.75, "PBEsol": -1.58}, "agreement_between_methods": "The three methods agree on the sign. They span 0.17 eV, or 10% of their mean size.", "parts_in_r²SCAN_eV": {"initial_state": -1.35, "screening": -0.37}, "alignment_and_images_included_in_r²SCAN_eV": -0.34, "reference_sites_in_r²SCAN": [{"neighbours": "6 O at 1.97 to 2.12 Å", "Bader_charge_e": 2.61}]}, {"line": "O 1s", "atom": "O6", "which": "the O whose bonds the defect changes most, or one of several such, which is on or near a site of its own, 2.0 Å from the nearest part of the defect", "neighbours_in_r²SCAN": "2 Al at 1.78 to 1.79 Å and 1 Hf at 2.04 Å", "Bader_charge_in_r²SCAN_e": -1.53, "against": "the line of O in the perfect crystal", "shift_eV": {"r²SCAN": -0.97, "HSE06": -0.95, "PBEsol": -0.91}, "agreement_between_methods": "The three methods agree on the sign. They span 0.06 eV, or 6% of their mean size.", "parts_in_r²SCAN_eV": {"initial_state": -0.61, "screening": -0.36}, "alignment_and_images_included_in_r²SCAN_eV": 0.08, "reference_sites_in_r²SCAN": [{"neighbours": "4 Al at 1.86 to 1.97 Å", "Bader_charge_e": -1.68}]}], "structure_in_r²SCAN": {"shape": "One Ge lies on a 6-fold site of Al, with 3 O at 1.87 Å. One Hf lies 0.32 Å from a 6-fold site of Al, with 6 O at 2.04 to 2.12 Å and 1 Ge at 2.56 Å. Those two atoms are 2.56 Å apart.", "largest_force_eV_per_Å": 0.02, "triplet_above_the_closed_shell_at_this_structure_and_k_point_eV": 3.54, "nearest_and_most_shifted_atoms": {"columns": "atom, x, y and z (Å from the defect's middle), Bader charge (e), and initial-state shift (eV; Al 2p, Ge 2p, Hf 4f and O 1s) from its own site in the perfect crystal, or for one of the defect's own atoms from its reference", "rows": ["Ge1 0.000 0.000 1.279 +1.45 -1.95", "Hf2 0.000 0.000 -1.278 +2.50 -1.35", "O3 -0.763 1.560 1.981 -1.55 +0.63", "O4 1.733 -0.120 1.981 -1.55 +0.63", "O5 -0.970 -1.442 1.981 -1.55 +0.63", "O6 -1.844 -0.038 -0.415 -1.53 -0.61", "O7 0.890 1.616 -0.415 -1.53 -0.61", "O8 0.954 -1.578 -0.414 -1.53 -0.61", "O9 -0.997 1.449 -2.465 -1.60 -0.11", "O10 1.753 0.139 -2.465 -1.60 -0.11", "O11 -0.756 -1.588 -2.465 -1.60 -0.11", "Al12 -2.511 1.436 -1.162 +2.52 -0.23", "Al13 0.011 -2.893 -1.162 +2.52 -0.23", "Al14 2.500 1.456 -1.162 +2.52 -0.23", "Al15 0.027 2.840 0.560 +2.52 +0.00", "Al16 2.446 -1.444 0.560 +2.52 -0.01"]}, "references": {"Ge_Al(+1)": "One Ge lies on a 6-fold site of Al, with 6 O at 1.85 to 1.96 Å.", "Hf_Al(+1)": "One Hf lies on a 6-fold site of Al, with 6 O at 1.97 to 2.12 Å."}, "primitive_cell_Å": ["-4.7596 0.0000 0.0000", "2.3798 -4.1219 0.0000", "-2.3798 1.3740 4.3321"], "supercell_matrix": [[-2, -3, -1], [0, 2, -1], [3, 0, -1]], "nearest_image_Å": 12.7}, "run_times": ["r²SCAN relaxation in VASP, with core levels and a triplet's single point, 3 runs (190 atoms): 722 to 1,007 s each on 16 vCPUs (AMD EPYC, Intel Xeon).", "r²SCAN relaxation of the perfect cell in VASP, with core levels (190 atoms): 185 s on 16 vCPUs (Intel Xeon).", "r²SCAN single point in VASP, and its Bader charges in critic2, 4 runs (190 atoms): 328 to 443 s each on 16 vCPUs (AMD EPYC, Intel Xeon).", "r²SCAN single points without a core hole and with each, in VASP, from a semilocal warm-up, 4 runs (190 atoms): 386 to 1,006 s each on 16 vCPUs (AMD EPYC, Intel Xeon).", "HSE06 single point without a core hole, in VASP, from a semilocal warm-up, 4 runs (190 atoms): 898 to 1,614 s each on 16 vCPUs (AMD EPYC).", "HSE06 single point with a core hole, in VASP, from a semilocal warm-up, 6 runs (190 atoms): 1,215 to 2,223 s each on 16 vCPUs (AMD EPYC, Intel Xeon).", "PBEsol single points without a core hole and with each, in VASP, from a semilocal warm-up, 4 runs (190 atoms): 163 to 413 s each on 16 vCPUs (AMD EPYC, Intel Xeon).", "PBEsol single point without a core hole, in VASP, from a semilocal warm-up (190 atoms): 137 s on 16 vCPUs (AMD EPYC)."]}